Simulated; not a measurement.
{"material": "Sr on InAlAs₂(110)", "family": "semiconductors under one contact", "design": {"semiconductor": "InAlAs2", "face": "(110)", "contact": "Sr"}, "name": "Sr on InAlAs₂(110)", "semiconductor": "InAlAs2", "semiconductor_face": "(110)", "contact": "Sr", "contact_structure": "fcc", "contact_space_group": "Fm-3m", "spin": "none, so any magnetic order is left out", "terminating_element": null, "segregated_element": null, "method": "Periodic cells of alternating semiconductor and contact, each with two interfaces and its own orientation of the contact, which takes the strain. The learned potential PET-MAD chose each cell's endings and arrangement. Our DFT code then relaxed all but the semiconductor's middle in r²SCAN (PAW, 480 eV). A barrier joins r²SCAN's Fermi level to the bulk's HSE06 band edges through the electrostatic potential in that middle, with spin–orbit coupling in the valence edge. It and the interface energy are means of the cell's two interfaces. The interface energy is against the bulk semiconductor and the strained contact, whose strain energy is the learned potential's, at the chemical potentials given, which are in the middle of any range that is left free, and against the pure element for any added atoms. That with no reservoir has each cell at the potentials that favour it least, of those that the two crystals allow with the difference between the two mixed elements held as given. A relaxation has settled once its forces are under 0.12 eV/Å and the next step promises under 0.03 eV, or once they are under 0.35 eV/Å and two steps have gained under 0.03 eV.", "check_against_measurements": {"summary": "The calculated electron barriers were compared with 84 published values, for cleanly laid metals and a few silicides on 16 semiconductors, and their difference between two semiconductors under one contact was 0.42 eV off (root mean square), or 0.38 eV without two partly finished cases. Diamond, SiC, GaN and ZnO were then set aside, as their barriers had been 0.6 to 1.2 eV off in separate checks of changing the contact, and on the other eleven it was 0.30 eV off, against 0.58 eV for predicting none, with barriers that were 0.16 eV too low on average, and nearly 0.4 eV on ZnS, ZnTe and CdTe. The difference between two contacts on one III–V crystal was worse than predicting none, and so was that between two nitrides or other such compounds on Si or Ge. On Ge, counting a later comparison, six of the seven contacts that were calculated under 0.35 eV measure 0.49 to 0.60. The ordered alloys, InAs, GaSb, AlSb, AlP, BP, BAs, BeTe, CdSe, the polar faces of CdS, compound contacts on any of these but Si and Ge, hole barriers, interface energies and the effect of changing the face are unchecked.", "properties": {"electron barrier": {"bar": "missed, with an error in a change of 0.42 eV, against a bar of 0.40 and 1.50 for predicting no change, once two partly finished cases are counted", "least_change_taken_as_resolved": "0.45 eV"}}, "failed": {"a barrier's change between two contacts on one III–V crystal": "an error in a change of 0.22 eV, against a bar of 0.40 and 0.17 for predicting no change", "a barrier's change between two nitrides or other such compounds on Si or Ge": "an error in a change of 0.36 eV, against a bar of 0.40 and 0.26 for predicting no change"}}, "notes": ["arsenic's chemical potential is against its layers as r²SCAN relaxed them, which lie much further apart than in grey arsenic", "every interface is clean and at 0 K; the search lets the outer 3 to 4 Å of each crystal mix, which for a reactive metal can take up most or all of the contact, as that may be only 11 Å thick", "the search is short and can miss the lowest arrangement, and the barriers have no image lowering or band bending", "the k-mesh is shifted to leave out the zone's centre, so states at a band's very edge aren't sampled; a negative barrier means that the Fermi level lies in the band, and its size is rough", "VASP supplied the band edges' small steps from the k-mesh to the true extrema, and the spin–orbit shift", "the two mixed elements' chemical potentials differ as the energies of formation of InAs and AlAs do, or as nearly as the contact allows", "InAlAs₂ is an ordered crystal, which stands for the alloy with equal parts"], "caution": "Some of these results are doubtful; see the notes after them.", "electron_barrier_eV": 0.18, "hole_barrier_eV": 1.18, "hse06_band_gap_eV": 1.36, "interface_energy_J_per_m2": -2.47, "interface_energy_with_no_reservoir_J_per_m2": -2.22, "values_are": "means over the cells", "cells_without_a_result": 0, "barrier_standard_error_eV": 0.18, "barrier_standard_error_is": "from the difference between a cell's two interfaces", "chemical_potentials_against_the_elements_eV": {"In": -0.37, "Al": -0.85, "As": -0.37, "Sr": 0.0}, "cells": [{"contact_face": "(100)", "contact_strains_percent": [2.2, -3.3], "area_angstrom2": 73.6, "formula": "Al16As40In18Sr21", "electron_barrier_eV": 0.1, "hole_barrier_eV": 1.26, "interface_energy_J_per_m2": -2.56, "rough_electron_barriers_at_the_semiconductors_upper_and_lower_faces_from_the_field_in_its_middle_eV": [0.26, -0.07], "k_mesh": [4, 2, 1], "largest_force_eV_per_angstrom": 0.033, "relaxation_settled": true, "thickest_mixed_layer_angstrom": 7.1, "contact_atoms": 21, "contact_atoms_over_3.6_angstrom_from_the_semiconductors": 0, "structure_from_the_learned_potential": {"lattice_angstrom": [[0.0, 5.901, 0.0], [-12.467, 0.0, 0.0], [-4.381, -3.523, 37.512]], "species": ["As", "As", "As", "As", "Sr", "As", "Sr", "Sr", "Sr", "As", "As", "In", "In", "In", "Al", "Al", "Al", "As", "As", "As", "As", "As", "As", "In", "In", "In", "Al", "As", "Al", "As", "Al", "As", "As", "As", "As", "In", "In", "In", "Al", "As", "Al", "As", "Al", "As", "As", "As", "As", "In", "In", "In", "Al", "As", "Al", "As", "Al", "As", "As", "As", "As", "In", "In", "In", "Al", "Al", "Al", "As", "As", "As", "Sr", "In", "As", "As", "In", "Sr", "Sr", "As", "Sr", "In", "Sr", "Al", "As", "As", "Sr", "Sr", "Sr", "Sr", "As", "Sr", "Sr", "Sr", "Sr", "Sr", "Sr", "Sr", "Sr"], "cartesian_positions_angstrom": [[-1.504, 1.897, -14.76], [-7.659, 1.626, -13.758], [-11.119, 4.703, -13.991], [-4.105, 4.702, -12.808], [-10.407, 5.749, -11.308], [-4.096, 3.027, -10.979], [-3.02, 6.114, -10.274], [-0.899, 3.197, -12.027], [-7.153, 1.705, -10.645], [-0.086, 4.697, -9.447], [-8.182, 4.657, -9.565], [-10.484, 2.789, -9.725], [-5.632, 4.023, -8.792], [-2.413, 3.599, -8.484], [-8.296, 5.924, -7.331], [0.098, 5.899, -7.285], [-4.24, 5.833, -7.196], [-6.165, 1.534, -7.483], [-2.092, 1.243, -7.333], [-10.356, 1.435, -7.376], [-8.311, 4.554, -5.194], [-4.156, 4.554, -5.194], [0.0, 4.554, -5.194], [-10.389, 2.951, -5.194], [-6.233, 2.951, -5.194], [-2.078, 2.951, -5.194], [-8.311, 0.0, -3.117], [-10.389, 1.348, -3.117], [-4.156, 0.0, -3.117], [-6.233, 1.348, -3.117], [0.0, 0.0, -3.117], [-2.078, 1.348, -3.117], [-8.311, 4.554, -1.039], [-4.156, 4.554, -1.039], [0.0, 4.554, -1.039], [-10.389, 2.951, -1.039], [-6.233, 2.951, -1.039], [-2.078, 2.951, -1.039], [-8.311, 0.0, 1.039], [-10.389, 1.348, 1.039], [-4.156, 0.0, 1.039], [-6.233, 1.348, 1.039], [0.0, 0.0, 1.039], [-2.078, 1.348, 1.039], [-8.311, 4.554, 3.117], [-4.156, 4.554, 3.117], [0.0, 4.554, 3.117], [-10.389, 2.951, 3.117], [-6.233, 2.951, 3.117], [-2.078, 2.951, 3.117], [-8.311, 0.0, 5.194], [-10.389, 1.348, 5.194], [-4.156, 0.0, 5.194], [-6.233, 1.348, 5.194], [0.0, 0.0, 5.194], [-2.078, 1.348, 5.194], [-0.021, 4.543, 7.257], [-4.152, 4.52, 7.321], [-8.308, 4.645, 7.295], [-10.354, 3.016, 7.232], [-6.273, 2.963, 7.289], [-2.099, 2.818, 7.298], [-12.098, 6.012, 9.25], [-4.329, 5.891, 9.385], [-8.317, 6.027, 9.369], [-6.26, 1.495, 9.473], [-2.032, 1.233, 9.534], [-10.306, 1.711, 9.511], [-1.738, 4.131, 10.345], [-11.125, 4.016, 11.185], [-8.544, 4.752, 11.468], [-4.415, 4.579, 11.686], [-6.636, 2.764, 11.877], [-3.463, 1.565, 12.376], [-10.12, 1.28, 12.756], [-0.648, 1.063, 13.754], [-6.717, 5.653, 13.685], [-3.683, 4.434, 14.728], [-12.808, 4.004, 14.343], [-2.474, 1.02, 15.49], [-8.817, 1.081, 15.734], [-5.659, 4.392, 16.68], [-5.568, 1.445, 16.699], [-2.397, 4.064, 17.704], [-11.852, 1.05, 16.664], [-8.81, 4.021, 16.422], [-11.694, 3.994, 17.535], [-5.936, 4.251, 19.745], [-2.657, 1.168, 20.446], [-11.824, 4.047, 20.56], [-9.131, 1.147, 19.11], [-6.108, 1.355, 22.507], [-2.695, 4.148, 22.9], [-11.833, 1.064, 23.683], [-8.853, 4.129, 23.585]]}, "structure_relaxed_in_r2scan": {"lattice_angstrom": [[0.0, 5.901, 0.0], [-12.467, 0.0, 0.0], [-4.328, -3.481, 37.587]], "species": ["As", "As", "As", "As", "Sr", "As", "Sr", "Sr", "Sr", "As", "As", "In", "In", "In", "Al", "Al", "Al", "As", "As", "As", "As", "As", "As", "In", "In", "In", "Al", "As", "Al", "As", "Al", "As", "As", "As", "As", "In", "In", "In", "Al", "As", "Al", "As", "Al", "As", "As", "As", "As", "In", "In", "In", "Al", "As", "Al", "As", "Al", "As", "As", "As", "As", "In", "In", "In", "Al", "Al", "Al", "As", "As", "As", "Sr", "In", "As", "As", "In", "Sr", "Sr", "As", "Sr", "In", "Sr", "Al", "As", "As", "Sr", "Sr", "Sr", "Sr", "As", "Sr", "Sr", "Sr", "Sr", "Sr", "Sr", "Sr", "Sr"], "cartesian_positions_angstrom": [[-1.569, 1.846, -14.741], [-7.707, 1.571, -13.715], [-11.115, 4.648, -14.06], [-4.058, 4.65, -12.756], [-10.329, 5.742, -11.39], [-4.056, 3.0, -10.91], [-2.98, 6.069, -10.257], [-0.909, 3.191, -12.068], [-7.125, 1.687, -10.662], [-0.03, 4.686, -9.471], [-8.183, 4.634, -9.508], [-10.476, 2.791, -9.716], [-5.624, 4.017, -8.753], [-2.355, 3.63, -8.399], [-8.296, 5.925, -7.342], [0.09, 5.892, -7.316], [-4.243, 5.852, -7.207], [-6.172, 1.543, -7.446], [-2.095, 1.241, -7.315], [-10.36, 1.431, -7.358], [-8.311, 4.554, -5.194], [-4.156, 4.554, -5.194], [0.0, 4.554, -5.194], [-10.389, 2.951, -5.194], [-6.233, 2.951, -5.194], [-2.078, 2.951, -5.194], [-8.311, 0.0, -3.117], [-10.389, 1.348, -3.117], [-4.156, 0.0, -3.117], [-6.233, 1.348, -3.117], [0.0, 0.0, -3.117], [-2.078, 1.348, -3.117], [-8.311, 4.554, -1.039], [-4.156, 4.554, -1.039], [0.0, 4.554, -1.039], [-10.389, 2.951, -1.039], [-6.233, 2.951, -1.039], [-2.078, 2.951, -1.039], [-8.311, 0.0, 1.039], [-10.389, 1.348, 1.039], [-4.156, 0.0, 1.039], [-6.233, 1.348, 1.039], [0.0, 0.0, 1.039], [-2.078, 1.348, 1.039], [-8.311, 4.554, 3.117], [-4.156, 4.554, 3.117], [0.0, 4.554, 3.117], [-10.389, 2.951, 3.117], [-6.233, 2.951, 3.117], [-2.078, 2.951, 3.117], [-8.311, 0.0, 5.194], [-10.389, 1.348, 5.194], [-4.156, 0.0, 5.194], [-6.233, 1.348, 5.194], [0.0, 0.0, 5.194], [-2.078, 1.348, 5.194], [-0.028, 4.56, 7.256], [-4.134, 4.533, 7.289], [-8.311, 4.655, 7.283], [-10.363, 3.033, 7.232], [-6.262, 2.993, 7.282], [-2.093, 2.81, 7.31], [-12.084, 6.015, 9.277], [-4.327, 5.886, 9.373], [-8.327, 6.058, 9.367], [-6.253, 1.5, 9.418], [-2.024, 1.225, 9.525], [-10.31, 1.744, 9.499], [-1.739, 4.116, 10.377], [-11.12, 4.019, 11.198], [-8.557, 4.764, 11.427], [-4.441, 4.597, 11.594], [-6.632, 2.79, 11.8], [-3.463, 1.56, 12.431], [-10.175, 1.244, 12.804], [-0.677, 1.022, 13.83], [-6.719, 5.668, 13.656], [-3.797, 4.389, 14.775], [-12.831, 3.968, 14.364], [-2.454, 0.848, 15.575], [-8.823, 1.049, 15.758], [-5.691, 4.337, 16.784], [-5.596, 1.384, 16.763], [-2.425, 4.032, 17.734], [-11.853, 1.012, 16.73], [-8.821, 3.997, 16.458], [-11.746, 3.959, 17.504], [-5.932, 4.211, 19.827], [-2.475, 1.141, 20.444], [-11.761, 4.026, 20.558], [-9.093, 1.104, 19.139], [-6.015, 1.342, 22.528], [-2.72, 4.131, 22.912], [-11.935, 1.052, 23.576], [-8.849, 4.147, 23.686]]}}, {"contact_face": "(110)", "contact_strains_percent": [-3.3, -3.7], "area_angstrom2": 73.6, "formula": "Al18As42In18Sr22", "electron_barrier_eV": 0.41, "hole_barrier_eV": 0.95, "interface_energy_J_per_m2": -2.47, "rough_electron_barriers_at_the_semiconductors_upper_and_lower_faces_from_the_field_in_its_middle_eV": [-0.11, 0.93], "k_mesh": [4, 4, 1], "largest_force_eV_per_angstrom": 0.106, "relaxation_settled": true, "thickest_mixed_layer_angstrom": 6.8, "contact_atoms": 22, "contact_atoms_over_3.6_angstrom_from_the_semiconductors": 0, "structure_from_the_learned_potential": {"lattice_angstrom": [[4.156, 5.901, 0.0], [-8.311, 5.901, 0.0], [1.189, -4.294, 39.312]], "species": ["As", "As", "Sr", "As", "Sr", "Al", "As", "Sr", "Sr", "As", "Al", "As", "In", "Sr", "As", "Al", "As", "Sr", "As", "As", "As", "In", "In", "In", "Al", "Al", "Al", "As", "As", "As", "As", "As", "As", "In", "In", "In", "Al", "As", "Al", "As", "Al", "As", "As", "As", "As", "In", "In", "In", "Al", "As", "Al", "As", "Al", "As", "As", "As", "As", "In", "In", "In", "Al", "As", "Al", "As", "Al", "As", "As", "As", "In", "As", "In", "In", "Al", "Al", "Al", "As", "As", "As", "Sr", "In", "Sr", "As", "Sr", "Sr", "Sr", "In", "Sr", "As", "As", "Sr", "As", "Sr", "Sr", "Sr", "Sr", "Sr", "Sr", "Sr", "Sr", "Sr"], "cartesian_positions_angstrom": [[-6.706, 8.297, -17.565], [-3.447, 4.676, -17.378], [-6.493, 5.162, -16.657], [2.076, 6.852, -16.339], [-0.497, 5.406, -16.239], [-3.694, 2.753, -15.893], [-1.953, 8.123, -15.844], [0.233, 1.917, -14.613], [-3.363, 6.077, -14.04], [-6.416, 5.55, -13.63], [-1.437, 9.136, -13.568], [-0.566, 4.554, -13.383], [-2.756, 3.014, -13.12], [-4.876, 10.276, -12.259], [-2.328, 7.716, -11.696], [-0.373, 6.065, -11.43], [1.949, 7.005, -11.532], [-5.842, 6.248, -10.696], [-4.055, 4.437, -9.324], [-4.087, 10.66, -9.347], [-0.207, 4.672, -9.362], [-2.059, 2.768, -9.394], [-2.106, 8.906, -9.258], [2.005, 3.246, -9.508], [-4.164, 5.835, -7.297], [-4.103, 11.848, -7.236], [-0.041, 5.914, -7.25], [-6.2, 7.343, -7.397], [2.082, 7.199, -7.241], [-2.121, 7.228, -7.263], [-4.156, 4.554, -5.194], [-4.156, 10.455, -5.194], [0.0, 4.554, -5.194], [-2.078, 8.852, -5.194], [2.078, 2.951, -5.194], [-2.078, 2.951, -5.194], [-4.156, 5.901, -3.117], [-2.078, 7.249, -3.117], [4.156, 5.901, -3.117], [-6.233, 7.249, -3.117], [0.0, 5.901, -3.117], [2.078, 7.249, -3.117], [-4.156, 4.554, -1.039], [-4.156, 10.455, -1.039], [0.0, 4.554, -1.039], [-2.078, 8.852, -1.039], [2.078, 2.951, -1.039], [-2.078, 2.951, -1.039], [-4.156, 5.901, 1.039], [-2.078, 7.249, 1.039], [4.156, 5.901, 1.039], [-6.233, 7.249, 1.039], [0.0, 5.901, 1.039], [2.078, 7.249, 1.039], [-4.156, 4.554, 3.117], [-4.156, 10.455, 3.117], [0.0, 4.554, 3.117], [-2.078, 8.852, 3.117], [-6.233, 8.852, 3.117], [-2.078, 2.951, 3.117], [-4.156, 5.901, 5.194], [-2.078, 7.249, 5.194], [4.156, 5.901, 5.194], [-6.233, 7.249, 5.194], [0.0, 5.901, 5.194], [2.078, 7.249, 5.194], [-4.076, 10.471, 7.219], [-4.125, 4.475, 7.22], [-6.23, 8.949, 7.262], [-0.028, 4.642, 7.388], [-1.917, 2.781, 7.322], [-2.076, 8.746, 7.32], [-5.162, 5.742, 9.056], [-3.869, 11.761, 9.302], [0.067, 6.045, 9.525], [-6.336, 7.781, 9.646], [2.261, 7.153, 9.688], [-2.026, 7.415, 9.626], [-2.682, 4.171, 10.162], [-2.236, 10.029, 10.892], [2.762, 4.353, 11.891], [-0.168, 4.887, 11.791], [-0.138, 1.906, 12.344], [-4.063, 7.045, 11.944], [-0.387, 7.767, 12.716], [-2.462, 4.419, 13.527], [-6.299, 4.976, 14.089], [3.249, 6.132, 14.811], [-5.761, 8.011, 14.3], [0.577, 4.62, 14.915], [-1.321, 8.494, 15.728], [-2.512, 2.387, 16.266], [-3.214, 6.194, 16.154], [-4.489, 9.586, 16.525], [-1.374, 9.061, 18.695], [-7.357, 7.221, 17.173], [0.406, 5.226, 19.248], [-4.303, 10.313, 20.707], [-2.546, 3.189, 21.107], [-4.589, 6.605, 20.461]]}, "structure_relaxed_in_r2scan": {"lattice_angstrom": [[4.156, 5.901, 0.0], [-8.311, 5.901, 0.0], [1.208, -4.238, 39.223]], "species": ["As", "As", "Sr", "As", "Sr", "Al", "As", "Sr", "Sr", "As", "Al", "As", "In", "Sr", "As", "Al", "As", "Sr", "As", "As", "As", "In", "In", "In", "Al", "Al", "Al", "As", "As", "As", "As", "As", "As", "In", "In", "In", "Al", "As", "Al", "As", "Al", "As", "As", "As", "As", "In", "In", "In", "Al", "As", "Al", "As", "Al", "As", "As", "As", "As", "In", "In", "In", "Al", "As", "Al", "As", "Al", "As", "As", "As", "In", "As", "In", "In", "Al", "Al", "Al", "As", "As", "As", "Sr", "In", "Sr", "As", "Sr", "Sr", "Sr", "In", "Sr", "As", "As", "Sr", "As", "Sr", "Sr", "Sr", "Sr", "Sr", "Sr", "Sr", "Sr", "Sr"], "cartesian_positions_angstrom": [[-6.615, 8.369, -17.418], [-3.361, 4.761, -17.276], [-6.456, 5.215, -16.649], [2.161, 6.976, -16.181], [-0.374, 5.424, -16.167], [-3.688, 2.798, -15.946], [-1.904, 8.141, -15.82], [0.379, 1.974, -14.482], [-3.33, 6.078, -14.031], [-6.383, 5.517, -13.602], [-1.425, 9.125, -13.542], [-0.617, 4.56, -13.334], [-2.765, 2.928, -13.138], [-4.892, 10.276, -12.261], [-2.292, 7.72, -11.675], [-0.382, 6.058, -11.39], [1.939, 6.99, -11.471], [-5.897, 6.185, -10.656], [-4.056, 4.42, -9.292], [-4.138, 10.629, -9.336], [-0.204, 4.669, -9.338], [-2.055, 2.773, -9.366], [-2.132, 8.92, -9.24], [1.953, 3.179, -9.651], [-4.192, 5.854, -7.295], [-4.091, 11.84, -7.251], [-0.054, 5.92, -7.252], [-6.216, 7.364, -7.393], [2.082, 7.186, -7.225], [-2.134, 7.234, -7.249], [-4.156, 4.554, -5.194], [-4.156, 10.455, -5.194], [0.0, 4.554, -5.194], [-2.078, 8.852, -5.194], [2.078, 2.951, -5.194], [-2.078, 2.951, -5.194], [-4.156, 5.901, -3.117], [-2.078, 7.249, -3.117], [4.156, 5.901, -3.117], [-6.233, 7.249, -3.117], [0.0, 5.901, -3.117], [2.078, 7.249, -3.117], [-4.156, 4.554, -1.039], [-4.156, 10.455, -1.039], [0.0, 4.554, -1.039], [-2.078, 8.852, -1.039], [2.078, 2.951, -1.039], [-2.078, 2.951, -1.039], [-4.156, 5.901, 1.039], [-2.078, 7.249, 1.039], [4.156, 5.901, 1.039], [-6.233, 7.249, 1.039], [0.0, 5.901, 1.039], [2.078, 7.249, 1.039], [-4.156, 4.554, 3.117], [-4.156, 10.455, 3.117], [0.0, 4.554, 3.117], [-2.078, 8.852, 3.117], [-6.233, 8.852, 3.117], [-2.078, 2.951, 3.117], [-4.156, 5.901, 5.194], [-2.078, 7.249, 5.194], [4.156, 5.901, 5.194], [-6.233, 7.249, 5.194], [0.0, 5.901, 5.194], [2.078, 7.249, 5.194], [-4.097, 10.466, 7.214], [-4.155, 4.493, 7.217], [-6.256, 8.957, 7.267], [-0.044, 4.655, 7.39], [-1.955, 2.801, 7.311], [-2.09, 8.745, 7.328], [-5.256, 5.686, 9.062], [-3.852, 11.764, 9.311], [0.126, 6.042, 9.537], [-6.31, 7.786, 9.64], [2.293, 7.169, 9.637], [-1.933, 7.42, 9.619], [-2.673, 4.204, 10.147], [-2.24, 9.985, 10.895], [2.768, 4.401, 11.96], [-0.159, 4.885, 11.78], [-0.102, 1.917, 12.277], [-4.052, 7.104, 11.925], [-0.4, 7.755, 12.745], [-2.483, 4.481, 13.465], [-6.271, 5.0, 14.07], [3.25, 6.098, 14.695], [-5.801, 8.023, 14.25], [0.556, 4.575, 14.934], [-1.37, 8.519, 15.729], [-2.549, 2.321, 16.169], [-3.113, 6.113, 16.323], [-4.504, 9.54, 16.506], [-1.351, 9.048, 18.711], [-7.422, 7.156, 17.114], [0.642, 5.289, 19.208], [-4.162, 10.43, 20.693], [-2.455, 3.324, 20.946], [-4.606, 6.712, 20.377]]}}, {"contact_face": "(110)", "contact_strains_percent": [-3.3, -3.7], "area_angstrom2": 49.0, "formula": "Al10As25In11Sr13", "electron_barrier_eV": 0.04, "hole_barrier_eV": 1.32, "interface_energy_J_per_m2": -2.37, "rough_electron_barriers_at_the_semiconductors_upper_and_lower_faces_from_the_field_in_its_middle_eV": [0.11, -0.04], "depth_of_the_deepest_atom_whose_bonding_differs_from_the_bulks_angstrom": 4.1, "k_mesh": [4, 4, 1], "largest_force_eV_per_angstrom": 0.046, "relaxation_settled": true, "thickest_mixed_layer_angstrom": 4.3, "contact_atoms": 13, "contact_atoms_over_3.6_angstrom_from_the_semiconductors": 0, "structure_from_the_learned_potential": {"lattice_angstrom": [[4.156, 5.901, 0.0], [-4.156, 5.901, 0.0], [4.481, -2.611, 34.619]], "species": ["As", "Sr", "As", "Sr", "As", "Sr", "Sr", "As", "In", "In", "Al", "Al", "As", "As", "As", "As", "In", "In", "Al", "As", "Al", "As", "As", "As", "In", "In", "Al", "As", "Al", "As", "As", "As", "In", "In", "Al", "As", "Al", "As", "As", "As", "In", "In", "Al", "Al", "As", "As", "Sr", "As", "In", "Sr", "Sr", "As", "As", "Sr", "Sr", "Sr", "Sr", "Sr", "Sr"], "cartesian_positions_angstrom": [[0.19, 4.95, -14.731], [-1.229, 10.011, -13.446], [-0.046, 0.99, -12.836], [-1.24, 3.779, -12.341], [0.073, 8.871, -10.955], [1.988, 6.512, -10.436], [-2.248, 6.885, -10.426], [-0.122, 4.512, -9.536], [1.558, 9.643, -8.745], [-1.586, 9.691, -8.655], [-0.001, 5.878, -7.313], [0.059, 11.657, -7.33], [-2.068, 7.3, -7.359], [2.106, 7.288, -7.407], [0.0, 10.455, -5.194], [0.0, 4.554, -5.194], [2.078, 2.951, -5.194], [2.078, 8.852, -5.194], [4.156, 5.901, -3.117], [-2.078, 7.249, -3.117], [0.0, 5.901, -3.117], [2.078, 7.249, -3.117], [0.0, 10.455, -1.039], [0.0, 4.554, -1.039], [2.078, 2.951, -1.039], [2.078, 8.852, -1.039], [4.156, 5.901, 1.039], [-2.078, 7.249, 1.039], [0.0, 5.901, 1.039], [2.078, 7.249, 1.039], [0.0, 10.455, 3.117], [0.0, 4.554, 3.117], [2.078, 2.951, 3.117], [2.078, 8.852, 3.117], [4.156, 5.901, 5.194], [-2.078, 7.249, 5.194], [0.0, 5.901, 5.194], [2.078, 7.249, 5.194], [0.048, 10.403, 7.251], [-0.063, 4.552, 7.255], [-2.103, 8.89, 7.215], [2.088, 8.72, 7.388], [0.142, 11.836, 9.235], [-0.276, 5.948, 9.276], [-2.146, 7.488, 9.466], [2.13, 7.227, 9.62], [1.912, 4.304, 10.586], [0.504, 10.481, 11.366], [-1.056, 4.408, 11.577], [0.278, 7.517, 12.186], [0.21, 1.504, 12.383], [-1.812, 7.976, 14.636], [2.286, 6.902, 14.619], [0.213, 10.365, 14.426], [0.286, 4.505, 14.833], [0.308, 7.549, 16.937], [4.37, 7.297, 16.838], [2.378, 10.581, 19.265], [2.197, 4.098, 19.388]]}, "structure_relaxed_in_r2scan": {"lattice_angstrom": [[4.156, 5.901, 0.0], [-4.156, 5.901, 0.0], [4.489, -2.619, 34.659]], "species": ["As", "Sr", "As", "Sr", "As", "Sr", "Sr", "As", "In", "In", "Al", "Al", "As", "As", "As", "As", "In", "In", "Al", "As", "Al", "As", "As", "As", "In", "In", "Al", "As", "Al", "As", "As", "As", "In", "In", "Al", "As", "Al", "As", "As", "As", "In", "In", "Al", "Al", "As", "As", "Sr", "As", "In", "Sr", "Sr", "As", "As", "Sr", "Sr", "Sr", "Sr", "Sr", "Sr"], "cartesian_positions_angstrom": [[0.224, 4.918, -14.749], [-1.222, 10.023, -13.419], [-0.036, 1.006, -12.817], [-1.246, 3.787, -12.382], [0.088, 8.86, -10.916], [2.022, 6.511, -10.416], [-2.244, 6.888, -10.409], [-0.145, 4.549, -9.571], [1.568, 9.656, -8.706], [-1.636, 9.678, -8.603], [-0.003, 5.885, -7.347], [0.032, 11.65, -7.336], [-2.084, 7.282, -7.316], [2.103, 7.289, -7.371], [0.0, 10.455, -5.194], [0.0, 4.554, -5.194], [2.078, 2.951, -5.194], [2.078, 8.852, -5.194], [4.156, 5.901, -3.117], [-2.078, 7.249, -3.117], [0.0, 5.901, -3.117], [2.078, 7.249, -3.117], [0.0, 10.455, -1.039], [0.0, 4.554, -1.039], [2.078, 2.951, -1.039], [2.078, 8.852, -1.039], [4.156, 5.901, 1.039], [-2.078, 7.249, 1.039], [0.0, 5.901, 1.039], [2.078, 7.249, 1.039], [0.0, 10.455, 3.117], [0.0, 4.554, 3.117], [2.078, 2.951, 3.117], [2.078, 8.852, 3.117], [4.156, 5.901, 5.194], [-2.078, 7.249, 5.194], [0.0, 5.901, 5.194], [2.078, 7.249, 5.194], [0.043, 10.407, 7.236], [-0.072, 4.548, 7.232], [-2.112, 8.886, 7.23], [2.083, 8.716, 7.41], [0.136, 11.834, 9.231], [-0.243, 5.956, 9.251], [-2.134, 7.467, 9.448], [2.097, 7.183, 9.584], [1.922, 4.281, 10.609], [0.524, 10.492, 11.334], [-1.031, 4.5, 11.566], [0.32, 7.551, 12.204], [0.199, 1.523, 12.368], [-1.798, 8.004, 14.606], [2.304, 6.942, 14.629], [0.266, 10.392, 14.447], [0.28, 4.562, 14.782], [0.296, 7.57, 16.931], [4.387, 7.357, 16.835], [2.361, 10.598, 19.303], [2.23, 4.11, 19.412]]}}], "notes_on_the_results": {"notes": ["in cells 1, 2 and 3 the two interfaces together are rich in the semiconductor's anions, as the search could choose among a face's endings and add atoms; a real contact with fewer to draw on could have another barrier", "in cells 1, 2 and 3 none of the contact's atoms is clear of the semiconductor's, so the Fermi level is the reacted layer's, which needn't be a metal", "in cells 1 and 3 part of the thin contact has sheared or left its crystal's sites, and the interface energy includes what that gained", "at electron barriers under 0.08 eV the Fermi level is inside r²SCAN's own conduction band, whose electrons may hold the barrier up", "in all of its cells the two crystals have mixed, so the interface isn't abrupt: the barrier there is that of the mixed layer found, and not of the contact's own crystal and face, and the interface energy includes the heat of that reaction, as far as this thin cell and short search let it go", "the search could add or remove atoms at the chemical potentials given, as if from a reservoir, and the interface energy includes what that gained; had the two crystals been their only source, with pure elements left over or the alloy's proportions shifted, the same cells would give −2.22 J/m², or less if those elements reacted in turn", "in cell 2 the thin contact has sheared, changed its structure or lost its order, as most atoms in its middle have left its crystal's sites, and the interface energy includes what that gained"]}, "run_times": ["structure search with the learned potential PET-MAD, 3 runs (59 to 100 atoms): 229 to 471 s each on 16 vCPUs (AMD EPYC, Intel Xeon).", "r²SCAN relaxation in our DFT code, 3 runs (59 to 100 atoms): 51 to 205 s each on 16 vCPUs (AMD EPYC).", "r²SCAN single point in our DFT code (95 atoms): 155 s on 16 vCPUs (AMD EPYC).", "r²SCAN single point in our DFT code, 2 runs (59 to 100 atoms): 44 to 223 s each on 16 vCPUs (AMD EPYC, Intel Xeon)."]}